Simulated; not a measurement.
{"formula": "Cs2CrBr2Cl4", "space_group": "Fmmm", "property": "plasma frequency and Fermi velocity", "method": {"name": "r²SCAN+U+rVV10 (U = 1 eV on Cr)", "program": "The DFT code and BoltzTraP2 26.3.1", "known_error": "In our tests on 28 metals, its plasma frequencies missed the measured ones by 13% in the median and were mostly too high, most of all in the magnets Fe and FeSn, at 1.7 and 2.6 times the measured."}, "notes": ["BoltzTraP2 interpolated the bands from 343 irreducible k-points. The sums over the Fermi surface are at 300 K, without spin–orbit coupling. The plasma frequency is Drude's, unscreened. All electrons are taken to have one mean free path λ, which isn't calculated. Correlations that make electrons heavier are left out.", "These figures depend on the U, and this method can leave a real Mott insulator metallic.", "These are the figures of the magnetic order that is given, and can change much with that order.", "The remaining notes are on the crystal's structure and ground state.", "r²SCAN+U+rVV10 can choose the wrong magnetic order, or give one to a crystal that really has none."], "caution": "The crystal's structure or ground state is in some doubt; see the notes after the results.", "structure": {"cell": {"a": 9.417, "b": 10.161, "c": 11.065}, "sites": [["Cs", "8f", 0.25, 0.25, 0.25], ["Cr", "4a", 0, 0, 0], ["Br", "8g", 0.2644, 0, 0], ["Cl", "8h", 0, 0.2302, 0], ["Cl", "8i", 0, 0, 0.2121]], "relaxed_in": "r²SCAN+U+rVV10 (U = 1 eV on Cr)", "starting_structure": "a calculated one from the Alexandria database"}, "values": {"plasma_frequency_eV": 0.9, "rms_fermi_velocity_1e5_m_per_s": 1.2, "resistivity_times_mean_free_path_1e-16_ohm_m2": 81.7, "lowest_plasma_frequency_eV": 0.55, "highest_plasma_frequency_eV": 1.23, "resistivity_times_mean_free_path_along_best_axis_1e-16_ohm_m2": 48.3, "resistivity_times_mean_free_path_along_worst_axis_1e-16_ohm_m2": 171, "spin_polarisation_of_current_percent": 95}, "ground_state": {"method": "r²SCAN+U+rVV10", "program": "dft", "energy_above_hull_meV_per_atom": 101, "magnetic_order": "ferromagnetic", "kind_of_order_is_decided_in_this_method": false}, "notes_on_the_results": {"notes": ["The plasma frequency is 1.23 eV along a, 0.79 along b and 0.55 along c, with a root mean square of 0.90.", "The resistivity times λ is 48.3 × 10⁻¹⁶ Ω m² along a, 98.0 along b and 171 along c, with a harmonic mean of 81.7.", "The mean plasma frequency is 0.89 eV for the majority spin and 0.14 eV for the minority spin, which add in squares. In these sums the two spins have 0.59 and 0.03 states per eV and atom, with root-mean-square velocities of 1.22 and 0.86 × 10⁵ m/s. With one relaxation time, the current's spin polarisation is 95%, in favour of the majority spin.", "The remaining notes are on the crystal's structure and ground state.", "The crystal's relaxation began in space group I4/mmm with 9 atoms in the primitive cell, and didn't keep that symmetry.", "The magnetic order is undecided, since the lowest states are too close to rank with confidence.", "The crystal comes out as a metal with its U, which suits insulators: a U favours moments, and an order of charges or orbitals that would open a gap can be missed."]}, "run_times": {"this_property": ["r²SCAN+U+rVV10 single point with band energies, 5 runs (9 atoms, 7×7×7 k-mesh, spin-polarised): from 13 s (bands at 140 k-points) to 46 s (bands at 320 k-points) on 16 vCPUs, summing to 2.8 min.", "BoltzTraP2, band interpolation and Boltzmann transport, 3 runs (9 atoms, 15 bands): from 4 s (58 irreducible k-points) to 6 s (343 irreducible k-points) on 4 vCPUs (AMD EPYC), summing to 15 s.", "Together these used 45 vCPU-minutes."]}}